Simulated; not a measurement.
{"material": "amorphous SiO₂/largely crystalline HfO₂ with an oxide layer of Hg", "family": "dipole layers between amorphous silica and largely crystalline hafnia", "design": {"dopant": "Hg", "codopant": null, "share": 50}, "added_cations_1e14_per_cm2": {"Hg": 7.26}, "method": "Learned potentials made this structure. NEP89 quenched the two films, and PET-MAD relaxed them, and then, with every mass set to 25 u, melted the middle of the stack at 5000 K, held it at 3200 K for 4.5 ps, cooled it to 1400 K in 9 ps and then to 100 K, and relaxed it. r²SCAN at 500 eV (PAW, Γ point, dipole correction) then relaxed it for up to 12 steps, towards 0.12 eV/Å. Atoms tagged 0 stayed where the potentials put them, and those tagged 2 moved as one body. The undoped stacks' and crystalline oxides' values were calculated beforehand in the DFT code, with the same PAW files. A threshold shift is the vacuum step of a blank, which is the same stack with a layer of HfO₂, less this stack's.", "check_against_measurements": "This method missed its check: for six elements, differences between mean shifts were 0.32 V off, where 0.25 was allowed and predicting no change gives 0.44. That supports a large change's direction, and not its size. The other quantities are unchecked. No measured shift was compared for Hg.", "limits": "There is no silicon channel, gate metal or fixed charge, and the layer was put at the interface by hand. The potentials have no explicit long-range electrostatics. PET-MAD's energies favour large dipoles more than r²SCAN's do, so it probably exaggerates differences between layers. The slab's free faces can set its gap. The melt's height is fixed by an assumed volume for each oxide, which the added thickness mostly repeats.", "note": "This is one small glass. Its step scatters from glass to glass by 0.6 to 1.2 V, depending on the layer, so only the mean of many is a prediction. A state's shares are as the DFT code divides it among the atoms, and another division would give other shares.", "zero_of_the_shifts": "The blank only adds HfO₂ to HfO₂, which should shift nothing, yet its vacuum step lies 0.26 ± 0.05 V from that of the stack with no layer, for an unknown cause. So the zero of these shifts is unsure by about that much, and those from the blank were mostly more negative than the measured ones.", "r2SCAN": {"vacuum_step_hafnia_less_silica_eV": -1.344, "slab_gap_eV": 2.046, "highest_filled_state_shares": {"O": 0.78, "Si": 0.01, "Hf": 0.03, "Hg": 0.18}, "lowest_empty_state_shares": {"O": 0.49, "Si": 0.04, "Hf": 0.02, "Hg": 0.45}, "threshold_shift_V": -0.337, "largest_force_left_eV_per_angstrom": 0.086, "dopants": {"Hg": {"effective_coordination_number": 2.18, "oxygen_bond_angstrom": 2.036, "share_of_its_oxygens_on_Si": 0.67, "share_of_its_oxygens_on_Hf": 0.33}}, "Si_O_Si_bridges": 40, "oxygens_on_one_Si": 16, "O_O_bonds": 0}, "structure_from_the_learned_potentials": {"cell_angstrom": [10.5, 10.5, 29.0], "elements": "O O Si O O Si O Si Si O O O Si O O O O O O O O O O Si O O O O O Si Si O Si Si O O O O Si O O O O Si Si O Si Si Si O O Si Si O Si O O O Si O O O Si O Si O O Si O O O Si O O Hf O O O Hf O Hf O O O O O O Hf O O Hf O O O O O Hf O Hf O Hf O Hf O Hf Hf O Hf Hf Hf O Hf O O Hf O O Hf O Hf O Hf O O O O O O O O Hf Hf O Hf O O O O Hf O Hf O O O O Hg O Hg Hg Hg O O O O O Hg O Hg Hg Hg", "tags": "1011100100000111101111000110011001011110001000101000001011010010000110101212212112111221121111211222112222122221212121221122122111121112222112121111111111111111", "positions_angstrom": [[6.549, 6.686, 10.79], [4.267, 9.809, 8.769], [1.575, 1.157, 11.372], [7.759, 8.842, 11.604], [2.068, 2.197, 12.495], [1.011, 0.326, 6.721], [6.202, 9.382, 6.848], [7.819, 8.526, 13.221], [4.406, 6.244, 7.19], [1.91, 1.123, 5.62], [3.037, 5.492, 7.581], [6.726, 3.792, 5.16], [10.164, 8.204, 6.608], [1.042, 6.262, 9.97], [7.685, 9.951, 14.021], [1.446, 10.252, 12.117], [10.09, 4.041, 10.559], [7.624, 4.59, 7.579], [2.257, 8.82, 10.13], [5.869, 2.917, 18.036], [2.684, 0.944, 10.195], [0.142, 1.522, 10.718], [8.337, 10.475, 7.839], [10.288, 6.881, 9.15], [7.386, 8.302, 8.887], [1.911, 3.906, 9.338], [6.565, 7.555, 13.614], [5.408, 3.419, 7.442], [9.9, 5.67, 8.144], [2.005, 8.78, 11.75], [3.95, 0.802, 19.22], [10.489, 1.35, 7.427], [3.357, 1.663, 6.146], [1.081, 4.717, 10.471], [8.288, 2.269, 6.507], [1.489, 3.751, 14.552], [1.819, 4.682, 11.928], [9.184, 7.75, 13.653], [7.705, 7.752, 10.369], [9.252, 4.658, 5.656], [2.946, 2.609, 7.428], [0.332, 9.541, 5.995], [3.423, 8.439, 12.476], [2.288, 4.052, 7.756], [7.985, 3.82, 6.188], [8.599, 2.178, 9.143], [9.394, 2.553, 10.544], [4.647, 9.438, 7.227], [2.762, 10.109, 9.28], [0.233, 6.815, 5.974], [1.908, 10.267, 7.946], [6.268, 4.406, 8.432], [8.918, 1.454, 7.745], [4.84, 5.424, 5.824], [2.292, 3.673, 13.12], [10.433, 8.205, 8.223], [0.845, 7.738, 12.151], [6.379, 3.812, 9.91], [7.622, 9.087, 7.502], [9.144, 7.057, 10.277], [4.16, 0.255, 6.374], [5.475, 5.844, 8.399], [4.998, 3.565, 14.593], [4.175, 7.852, 6.98], [10.364, 5.351, 6.612], [8.543, 8.26, 6.449], [1.026, 4.237, 6.755], [0.335, 7.719, 13.7], [3.605, 9.855, 18.575], [4.233, 2.712, 5.23], [8.413, 2.508, 11.826], [5.255, 3.833, 5.846], [8.03, 4.251, 20.024], [6.608, 0.763, 23.779], [6.906, 2.549, 19.63], [6.611, 4.262, 23.789], [1.357, 0.761, 23.78], [0.229, 5.831, 18.389], [2.652, 9.503, 23.411], [5.289, 6.003, 18.199], [6.748, 5.956, 19.702], [9.378, 2.511, 22.02], [5.394, 0.818, 19.987], [0.849, 9.963, 18.163], [8.428, 2.511, 18.175], [9.049, 7.763, 23.832], [6.656, 6.009, 21.828], [0.879, 5.777, 16.291], [5.498, 4.277, 20.167], [6.653, 9.513, 21.822], [4.33, 4.143, 18.083], [8.033, 7.726, 19.953], [1.004, 9.056, 14.305], [5.494, 7.788, 20.169], [6.657, 2.519, 21.826], [6.332, 4.544, 14.05], [9.445, 4.188, 18.587], [1.405, 6.007, 21.828], [2.655, 2.507, 23.413], [6.609, 7.764, 23.781], [6.99, 9.393, 19.651], [0.448, 2.601, 18.226], [7.904, 9.509, 23.406], [4.125, 9.505, 22.02], [10.491, 0.761, 22.306], [7.905, 2.509, 23.41], [2.77, 0.757, 20.363], [7.905, 6.01, 23.413], [2.653, 6.005, 23.415], [10.49, 7.76, 22.307], [3.798, 7.757, 23.838], [1.696, 2.526, 19.77], [3.803, 4.255, 23.84], [5.536, 2.029, 14.476], [5.239, 7.757, 22.31], [2.791, 7.614, 19.437], [4.127, 6.007, 22.027], [9.637, 0.872, 18.445], [1.356, 7.757, 23.783], [10.494, 4.26, 22.31], [6.08, 9.043, 17.923], [1.814, 9.424, 19.786], [9.049, 0.757, 23.831], [9.376, 9.511, 22.014], [10.356, 7.472, 16.64], [3.797, 0.752, 23.833], [1.407, 2.517, 21.826], [0.308, 4.194, 20.219], [2.884, 4.224, 19.755], [0.244, 0.81, 20.186], [4.465, 7.917, 18.185], [5.244, 4.259, 22.314], [8.211, 5.942, 18.181], [1.773, 5.858, 19.644], [3.406, 2.118, 18.43], [4.129, 2.51, 22.026], [1.403, 9.508, 21.824], [9.052, 4.258, 23.833], [5.238, 0.757, 22.308], [0.308, 7.85, 20.077], [9.491, 7.527, 18.494], [1.36, 4.26, 23.788], [7.964, 0.684, 19.764], [9.377, 6.01, 22.024], [8.685, 9.43, 18.012], [0.415, 2.224, 15.378], [4.5, 4.038, 16.023], [8.02, 4.598, 15.256], [5.09, 7.831, 14.944], [1.217, 9.48, 16.221], [9.833, 0.846, 16.324], [9.716, 4.506, 16.349], [3.711, 7.96, 16.333], [2.494, 5.431, 17.517], [3.887, 3.914, 13.417], [8.123, 9.683, 16.011], [0.871, 6.379, 14.412], [6.491, 4.467, 11.832], [7.049, 1.722, 13.131], [4.88, 7.556, 11.485]]}, "structure_after_r2SCAN": {"cell_angstrom": [10.5, 10.5, 29.0], "elements": "O O Si O O Si O Si Si O O O Si O O O O O O O O O O Si O O O O O Si Si O Si Si O O O O Si O O O O Si Si O Si Si Si O O Si Si O Si O O O Si O O O Si O Si O O Si O O O Si O O Hf O O O Hf O Hf O O O O O O Hf O O Hf O O O O O Hf O Hf O Hf O Hf O Hf Hf O Hf Hf Hf O Hf O O Hf O O Hf O Hf O Hf O O O O O O O O Hf Hf O Hf O O O O Hf O Hf O O O O Hg O Hg Hg Hg O O O O O Hg O Hg Hg Hg", "tags": "1011100100000111101111000110011001011110001000101000001011010010000110101212212112111221121111211222112222122221212121221122122111121112222112121111111111111111", "positions_angstrom": [[6.528, 6.679, 10.765], [4.267, 9.809, 8.769], [1.609, 1.198, 11.335], [7.698, 8.88, 11.518], [2.058, 2.275, 12.432], [1.011, 0.326, 6.721], [6.202, 9.382, 6.848], [7.693, 8.592, 13.13], [4.406, 6.244, 7.19], [1.91, 1.123, 5.62], [3.037, 5.492, 7.581], [6.726, 3.792, 5.16], [10.164, 8.204, 6.608], [1.057, 6.278, 9.939], [7.561, 10.033, 13.882], [1.549, 10.317, 12.129], [10.089, 4.04, 10.534], [7.624, 4.59, 7.579], [2.247, 8.862, 10.125], [5.658, 2.936, 17.858], [2.724, 0.981, 10.165], [0.176, 1.513, 10.661], [8.337, 10.475, 7.839], [10.288, 6.881, 9.15], [7.386, 8.302, 8.887], [1.919, 3.908, 9.337], [6.421, 7.649, 13.513], [5.408, 3.419, 7.442], [9.9, 5.67, 8.144], [1.95, 8.804, 11.734], [3.753, 0.888, 19.014], [10.489, 1.35, 7.427], [3.357, 1.663, 6.146], [1.068, 4.733, 10.443], [8.288, 2.269, 6.507], [1.448, 3.805, 14.503], [1.776, 4.758, 11.903], [9.032, 7.78, 13.568], [7.692, 7.737, 10.348], [9.252, 4.658, 5.656], [2.946, 2.609, 7.428], [0.332, 9.541, 5.995], [3.328, 8.305, 12.457], [2.288, 4.052, 7.756], [7.985, 3.82, 6.188], [8.599, 2.178, 9.143], [9.419, 2.541, 10.527], [4.647, 9.438, 7.227], [2.769, 10.132, 9.274], [0.233, 6.815, 5.974], [1.908, 10.267, 7.946], [6.268, 4.406, 8.432], [8.918, 1.454, 7.745], [4.84, 5.424, 5.824], [2.246, 3.742, 13.078], [10.433, 8.205, 8.223], [0.688, 7.846, 12.024], [6.391, 3.813, 9.908], [7.622, 9.087, 7.502], [9.123, 7.023, 10.263], [4.16, 0.255, 6.374], [5.475, 5.844, 8.399], [4.941, 3.686, 14.501], [4.175, 7.852, 6.98], [10.364, 5.351, 6.612], [8.543, 8.26, 6.449], [1.026, 4.237, 6.755], [0.18, 7.758, 13.574], [3.419, 9.934, 18.382], [4.233, 2.712, 5.23], [8.49, 2.456, 11.838], [5.255, 3.833, 5.846], [7.84, 4.359, 19.815], [6.4, 0.854, 23.57], [6.724, 2.629, 19.435], [6.403, 4.354, 23.58], [1.149, 0.852, 23.571], [0.058, 5.926, 18.21], [2.444, 9.594, 23.202], [5.129, 6.099, 18.015], [6.583, 6.049, 19.495], [9.17, 2.602, 21.811], [5.192, 0.897, 19.792], [0.697, 10.132, 17.964], [8.236, 2.614, 17.982], [8.841, 7.854, 23.623], [6.448, 6.1, 21.619], [0.754, 5.861, 16.136], [5.307, 4.367, 19.944], [6.445, 9.604, 21.613], [4.17, 4.231, 17.962], [7.851, 7.797, 19.748], [0.876, 9.074, 14.17], [5.304, 7.888, 19.964], [6.449, 2.61, 21.617], [6.246, 4.693, 13.935], [9.267, 4.278, 18.396], [1.197, 6.098, 21.619], [2.447, 2.598, 23.204], [6.401, 7.855, 23.572], [6.801, 9.47, 19.459], [0.263, 2.694, 18.013], [7.696, 9.6, 23.197], [3.917, 9.596, 21.811], [10.283, 0.852, 22.097], [7.697, 2.6, 23.201], [2.583, 0.842, 20.17], [7.697, 6.101, 23.204], [2.445, 6.096, 23.206], [10.282, 7.851, 22.098], [3.59, 7.848, 23.629], [1.504, 2.603, 19.57], [3.595, 4.346, 23.631], [5.512, 2.16, 14.406], [5.031, 7.848, 22.101], [2.602, 7.698, 19.26], [3.919, 6.098, 21.818], [9.44, 0.97, 18.246], [1.148, 7.848, 23.574], [10.286, 4.351, 22.101], [5.896, 9.115, 17.722], [1.623, 9.514, 19.588], [8.841, 0.848, 23.622], [9.168, 9.602, 21.805], [10.211, 7.557, 16.447], [3.589, 0.843, 23.624], [1.199, 2.608, 21.617], [0.12, 4.275, 20.014], [2.703, 4.3, 19.609], [0.044, 0.912, 19.983], [4.275, 7.991, 18.009], [5.036, 4.35, 22.105], [8.026, 6.025, 17.936], [1.595, 5.933, 19.47], [3.195, 2.201, 18.232], [3.921, 2.6, 21.817], [1.195, 9.599, 21.615], [8.844, 4.349, 23.624], [5.03, 0.848, 22.099], [0.111, 7.968, 19.86], [9.31, 7.603, 18.282], [1.152, 4.351, 23.579], [7.774, 0.764, 19.557], [9.169, 6.101, 21.815], [8.511, 9.513, 17.842], [0.29, 2.305, 15.266], [4.415, 4.195, 15.896], [7.923, 4.769, 15.121], [4.917, 7.87, 14.822], [1.035, 9.591, 16.054], [9.597, 0.963, 16.127], [9.607, 4.579, 16.182], [3.497, 7.989, 16.162], [2.346, 5.502, 17.38], [3.841, 4.002, 13.32], [7.896, 9.768, 15.876], [0.714, 6.398, 14.239], [6.421, 4.498, 11.796], [7.024, 1.838, 13.084], [4.816, 7.51, 11.422]]}, "run_times": ["melt and quench of 2 cells with the learned potential PET-MAD, 64 runs (160 atoms): 2,447 to 7,797 s each on 4 vCPUs (AMD EPYC, Intel Xeon).", "r²SCAN relaxation, 121 runs (160 atoms): 114 to 1,939 s each on 16 vCPUs (AMD EPYC, Intel Xeon).", "HSE06 single point, 3 runs (160 atoms): 553 to 1,151 s each on 16 vCPUs (AMD EPYC, Intel Xeon)."]}